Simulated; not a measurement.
{"material": "amorphous Zr₅₀Si₃₁Ti₁₉", "nominal_atomic_percent": {"Si": 31.0, "Ti": 19.0, "Zr": 50.0}, "how_its_cells_were_made": "The learned potential PET-MAD-S 1.6 cooled 6 melts of about 100 atoms (starting temperature 2400 to 2700 K) at 26 to 29 K/ps, with its pressure corrected to DFT's, to 45% of their starting temperature, and then to 300 K in a few ps. VASP, in r²SCAN at one k-point, without spin, then relaxed each glass's atoms and volume at 0 K. So fast a quench leaves more disorder than a real glass has, and the composition may really crystallise or unmix.", "cell": "Number 6 of 6. One cell's values scatter about the glass's.", "atoms_in_the_cell": {"Si": 31, "Ti": 19, "Zr": 50}, "structure": {"method": "A learned potential's quench, relaxed in r²SCAN by VASP.", "cubic_cell_side_angstrom": 12.39, "positions_angstrom": {"Si": [[4.82, 1.07, 9.21], [6.16, 1.48, 2.44], [5.44, 7.48, 0.61], [7.87, 3.3, 11.57], [12.0, 0.25, 6.73], [7.32, 11.5, 11.84], [4.46, 5.39, 5.46], [0.43, 11.48, 11.73], [10.58, 10.65, 11.57], [2.04, 9.42, 11.5], [10.58, 5.32, 9.79], [11.59, 9.64, 2.77], [3.12, 0.73, 0.33], [6.98, 11.44, 7.26], [7.49, 8.2, 9.07], [4.8, 4.89, 9.5], [10.66, 2.49, 1.82], [2.87, 10.15, 4.54], [1.18, 4.49, 12.21], [5.58, 8.77, 7.47], [9.44, 2.94, 5.51], [0.07, 6.59, 0.7], [3.03, 5.53, 10.87], [1.46, 1.41, 2.4], [11.49, 6.34, 4.16], [8.26, 10.9, 4.1], [7.97, 6.09, 3.32], [10.8, 10.48, 7.46], [1.35, 3.84, 7.27], [1.27, 7.72, 7.78], [3.91, 1.24, 5.57]], "Ti": [[9.91, 7.57, 8.44], [8.36, 9.28, 6.7], [7.94, 5.75, 10.07], [4.96, 3.1, 4.01], [6.41, 3.14, 9.46], [10.06, 2.73, 10.07], [9.95, 4.42, 3.41], [2.75, 5.78, 8.29], [0.37, 3.69, 9.79], [6.62, 11.43, 2.07], [6.37, 7.31, 5.03], [1.47, 5.89, 5.55], [3.04, 5.73, 3.3], [12.26, 9.1, 0.45], [11.35, 2.61, 7.59], [12.02, 5.67, 7.75], [5.5, 5.79, 2.66], [6.3, 0.19, 4.79], [11.84, 4.22, 5.44]], "Zr": [[10.85, 11.13, 4.77], [4.22, 8.69, 2.76], [4.19, 11.37, 7.04], [6.44, 1.7, 6.91], [8.81, 1.11, 3.38], [8.77, 3.91, 7.97], [5.16, 7.42, 10.3], [5.84, 10.7, 9.64], [7.5, 8.82, 11.76], [9.26, 0.41, 6.75], [5.38, 4.69, 12.16], [5.76, 1.28, 12.03], [1.26, 10.43, 7.05], [9.42, 8.34, 4.26], [1.95, 10.78, 1.57], [11.66, 1.83, 4.43], [5.8, 9.98, 4.91], [4.12, 3.42, 7.33], [7.11, 8.54, 2.48], [2.21, 3.06, 4.6], [8.95, 10.5, 9.44], [9.48, 0.92, 12.24], [7.63, 3.55, 1.88], [7.81, 6.05, 0.48], [6.31, 6.0, 7.57], [2.74, 7.11, 0.62], [11.61, 12.24, 1.86], [3.43, 7.93, 5.95], [12.29, 9.56, 9.66], [1.45, 12.32, 4.69], [1.14, 7.93, 3.29], [1.93, 1.21, 7.7], [0.41, 4.5, 2.5], [3.99, 0.06, 2.97], [4.62, 10.16, 12.36], [7.85, 0.87, 9.55], [7.06, 4.24, 5.09], [11.53, 0.21, 9.48], [2.74, 11.9, 10.29], [10.22, 7.16, 1.87], [9.3, 10.38, 1.54], [10.25, 7.71, 11.29], [10.68, 4.52, 12.36], [9.38, 5.96, 6.02], [3.16, 9.1, 9.08], [0.46, 1.85, 12.19], [3.21, 2.77, 10.66], [11.69, 8.22, 6.11], [3.33, 3.26, 1.48], [0.66, 6.72, 10.41]]}}, "density": {"method": "The volume that VASP's r²SCAN gave after the learned potential's quench.", "known_error": "Against 31 measured amorphous metals it was 3% high on average, and its root-mean-square error in a change was 9%.", "g_per_cm3": 5.54}, "resistivity": {"method": "Calculated by the Kubo–Greenwood formula, in r²SCAN without spin, by our plane-wave PAW DFT code, at 500 eV on a shifted 3×3×3 mesh. The formula's delta function is broadened to a half-width of 0.1 eV at 1/e of its height. The conductivity is averaged over the axes. The structure is VASP's relaxed one, with no thermal motion, so the temperature enters only by the Fermi function. Spin–orbit coupling, localisation beyond the cell, and a real sample's impurities, voids and surfaces are left out.", "known_error": "It narrowly missed our bar on 93 measured amorphous metals with under 40% of Mn, Fe and Co. It was about 10% low on average, and the root-mean-square error of the logarithm was 26% (32% among films), against 53% for one constant. By a split made afterwards, the 71 that are based on transition metals give 21% against 28%, with 83% of clearly different pairs in the right order, where our bar is 85%. All ten that measure over 300 µΩ cm came out at 0.4 to 0.7 of that. Only one of the 93 held nitrogen, and none was a boride or phosphide of an early transition metal.", "cautions": ["Some of these results are doubtful; see the notes after them."], "at_300_k_microohm_cm": 215.0, "at_other_broadenings_microohm_cm": {"0.05 eV": 245.0, "0.2 eV": 197.0, "0.4 eV": 183.0}, "notes_on_the_results": {"cautions": ["In this cell, the program found no broadening at which the conductivity is level at 300 K.", "The ten checked alloys that were calculated at over 200 µΩ cm came out at 0.5 to 1.4 of their measured values, and mostly too low."]}}, "density_of_states": {"method": "Our sums over the same levels, in r²SCAN without spin, by our plane-wave PAW DFT code, each broadened by exp(−x²/s²) with s = 0.15 eV, and counting both spins.", "known_error": "It wasn't checked against measurements. A measured Sommerfeld coefficient is larger than the bare one, by the electrons' coupling to vibrations and spins.", "at_the_fermi_level_per_ev_and_atom": 0.79}, "run_times": ["r²SCAN ground state and Kubo–Greenwood sums in our DFT code (100 atoms): 217 s on 16 vCPUs (AMD EPYC)."]}